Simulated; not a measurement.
{"formula": "C7H9NO4S", "space_group": "P-1", "property": "spin–orbit splittings at the band edges", "method": {"name": "r²SCAN with spin–orbit coupling", "program": "dft", "known_error": "In our tests on 11 semiconductors with no atom heavier than tellurium, r²SCAN's split-off energies were typically 5% under the measured ones (in Carrier and Wei, arXiv:cond-mat/0403409), while its gaps are usually too narrow, and its spin splittings have had only one test against measurement (Sakano et al., arXiv:1205.3005)."}, "notes": ["The bands, and so the gap, were made self-consistent with spin–orbit coupling, with no atom moved.", "The crystal has an inversion, which with time reversal keeps every level twofold, so no band's spins are split.", "Coordinates of k are in the reciprocal axes of the conventional cell.", "The remaining notes are on the crystal's structure and ground state.", "In a crystal of molecules, the gap in r²SCAN+rVV10 was typically 35 to 45% narrower than by G₀W₀ in our tests."], "values": {"r²SCAN_gap_without_the_coupling_eV": 3.86, "r²SCAN_gap_with_the_coupling_eV": 3.86, "valence_top_at": "near k = (0.27, 0.54, 0.56)", "conduction_bottom_at": "zone-boundary point k = (0, 0, 0.5)", "valence_spin_splitting_meV": 0, "valence_spin_splitting_coefficient_α_eV_Å": 0, "conduction_spin_splitting_meV": 0, "conduction_spin_splitting_coefficient_α_eV_Å": 0}, "structure": {"cell": {"a": 7.215, "b": 8.008, "c": 8.141, "alpha": 63.2, "beta": 66.61, "gamma": 75.38}, "sites": [["C", "2i", 0.0169, 0.2835, 0.3725], ["C", "2i", 0.0513, 0.6009, 0.1341], ["C", "2i", 0.1269, 0.3425, 0.7423], ["C", "2i", 0.1224, 0.411, 0.1931], ["C", "2i", 0.1597, 0.6577, 0.5064], ["C", "2i", 0.2325, 0.4691, 0.5636], ["C", "2i", 0.3262, 0.6865, 0.8381], ["H", "2i", 0.0744, 0.137, 0.4158], ["H", "2i", 0.1016, 0.0746, 0.7923], ["H", "2i", 0.1837, 0.0843, 0.9526], ["H", "2i", 0.2569, 0.3609, 0.1], ["H", "2i", 0.3471, 0.1195, 0.7295], ["H", "2i", 0.3088, 0.5732, 0.8074], ["H", "2i", 0.3698, 0.4223, 0.4698], ["H", "2i", 0.3636, 0.8111, 0.7038], ["H", "2i", 0.4434, 0.6443, 0.9053], ["O", "2i", 0.1394, 0.7383, 0.9647], ["O", "2i", 0.1481, 0.9595, 0.2023], ["O", "2i", 0.3956, 0.9221, 0.3511], ["O", "2i", 0.4472, 0.7316, 0.1696], ["N", "2i", 0.1945, 0.1437, 0.8061], ["S", "2i", 0.3005, 0.8283, 0.2887]], "relaxed_in": "r²SCAN+rVV10", "starting_structure": "a measured one from the Crystallography Open Database"}, "ground_state": {"method": "r²SCAN+rVV10", "program": "dft", "energy_above_hull_meV_per_atom": 204, "magnetic_order": "none"}, "notes_on_the_results": {"notes": ["Without the coupling, neither edge is a threefold level that lies clear of the other bands, so no split-off energy is given."]}, "run_times": {"this_property": ["r²SCAN single point, 2 runs (44 atoms): 7 s (36 k-points) and 9 s (112 k-points) on 16 vCPUs.", "r²SCAN single point with band energies, 3 runs (44 atoms, 36 k-points): from 8 s (bands at 15 k-points) to 20 s (bands at 125 k-points) on 16 vCPUs, summing to 38 s.", "r²SCAN+SOC single point with band energies (44 atoms, 36 k-points, with a search for the band edges over many further k-points): 16 s on 16 vCPUs (AMD EPYC).", "Together these used 19 vCPU-minutes."]}}